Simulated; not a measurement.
{"subject": "GaAs with Mn on 3.12% of the Ga sites (6.9×10²⁰ cm⁻³)", "series": ["Dopants on 3.12% of the Ga sites of GaAs (6.9×10²⁰ cm⁻³)", "Mn on Ga in GaAs"], "host": {"name": "GaAs", "space_group": "F-43m", "conventional_vectors_ang": {"a": [5.668, 0.0, 0.0], "b": [0.0, 5.668, 0.0], "c": [0.0, 0.0, 5.668]}, "about": "Its lattice was relaxed beforehand in our DFT code, with r²SCAN.", "conduction_edge_at": "Γ", "valence_edge_at": "Γ"}, "cell": {"about": "One neutral dopant in a periodic cell with the undoped lattice, so the dopants form an ordered array, all of them substitutional, with no pairs, clusters or compensating defects. It doesn't show whether so much can be dissolved, or how much of it would be active in a real sample. In particular, one neutral dopant can't form a negative DX centre by taking another's electron.", "formula": "Ga31As32Mn", "nearest_dopants_apart_ang": 11.3, "vectors_ang": [[11.336, 0.0, 0.0], [0.0, 11.336, 0.0], [0.0, 0.0, 11.336]]}, "structure": {"method": "r²SCAN in VASP 6.6.1 (our patched build), on a k-mesh of 3×3×3, through Γ, with our own optimiser. PBEsol first relaxed 7 starts with no symmetry in a cell of 64 atoms: the dopant on its site, with its neighbours moved out or in, with a bond broken in either of two ways, and shaken. r²SCAN then relaxed the lowest few there, each with the symmetry that it nearly had, and the best once more with no symmetry and a bond stretched. That search was repeated in a cell of 32 atoms, where free electrons cost more, and its best form, if new, was tried too. A form with less symmetry is taken only if it's lower by about 0.03 eV. In r²SCAN, a dopant whose valence differs from the replaced atom's began with a moment, and unless one is given lost it, or was lower without it. A hybrid's own relaxation, which wasn't run, might trap a carrier that this leaves free.", "known_error": "The search can miss a lower form for a dopant with two or more spare electrons. ", "site": "Ga site, beside 4 As", "point_group": "-43m", "keeps_the_site's_symmetry": true, "dopant's_move_ang": 0.0, "bonds_ang": ["As 2.470", "As 2.470", "As 2.470", "As 2.470"], "moment_bohr_magnetons": 4.03, "the_replaced_atom's_bonds_ang": ["As 2.454", "As 2.454", "As 2.454", "As 2.454"], "atoms_near_the_dopant_ang": ["Mn 0.000 0.000 0.000", "As -1.426 1.426 -1.426", "As -1.426 -1.426 1.426", "As 1.426 1.426 1.426", "As 1.426 -1.426 -1.426", "Ga 0.014 2.834 2.834", "Ga -0.014 2.834 -2.834", "Ga -0.014 -2.834 2.834", "Ga 0.014 -2.834 -2.834", "Ga 2.834 0.014 2.834", "Ga 2.834 -0.014 -2.834", "Ga 2.834 2.834 0.014", "Ga 2.834 -2.834 -0.014", "Ga -2.834 -0.014 2.834", "Ga -2.834 0.014 -2.834", "Ga -2.834 2.834 -0.014", "Ga -2.834 -2.834 0.014"], "other_forms": [{"energy_over_it_eV": 1.65, "site": "Ga site, beside 4 As", "point_group": "-43m", "keeps_the_site's_symmetry": true, "dopant's_move_ang": 0.0, "bonds_ang": ["As 2.326", "As 2.326", "As 2.326", "As 2.326"]}]}, "lattice_strain": {"method": "r²SCAN in VASP 6.6.1 (our patched build): the doped cell's stress, less the undoped cell's and corrected for the plane waves' cutoff and the forces left on its atoms, over the host's stiffness. This is the strain that would free the cell, to first order, averaged over the dopant's orientations. It includes the free carriers' own effect. The bands below are at the undoped lattice, and the gap's further change is the undoped host's under this strain, in r²SCAN.", "known_error": "Against measured lattices, for 17 dopants in Si, Ge, diamond, GaAs, GaSb and two oxides, the median error in the strain over the dopants' density was 0.25 Å³, or 9%, with every sign right, which passed our check. In those oxides, Nb's in SrTiO₃ was 1% too large, and Sn's in In₂O₃ 37% too small. It has no layered host.", "mean_linear_strain_percent": 0.048, "linear_strain_over_the_dopants'_density_ang3": 0.7, "gap's_further_change_eV": -0.012}, "bands": {"method": "Each method is a self-consistent run in VASP 6.6.1 (our patched build) on the structure above, with a Gaussian smearing of 0.08 eV and no spin–orbit coupling. Our own script unfolds its orbitals by projecting them on the host's Bloch states. A doped cell's band edge is where most of the weight of the host's edge state has gone, so the dopant's own states may lie in the gap beyond it. Where the dopant splits degenerate states, an edge or valley is the mean of those that fold onto one k-point of the cell. Changes are from the same cell with no dopant, and an edge's own shift is against the mean potential at the cores of the host's atoms beyond the dopant's neighbours. A share on an atom is that of the weight within all the atoms' spheres. Carriers count as free where over half of their orbital (or 35%, if that gives a whole number of them) lies on the host's few states nearest the edge, or nearly all on its nearest dozen, and the edge itself holds some. Two filled orbitals that share one such state evenly count as one. The plane waves reach 430 eV, with the PAW files As_GW, Ga_d_GW and Mn_pv. The undoped host's Fermi surface for that many carriers comes from fine k-meshes of its primitive cell, in the same method, at 0 K, and gives the rigid bands' values. The unfolded band's shift and slope at 4 pairs of k-points then give the values with the dopant, and those with the same carriers in a uniform background in its place. Those points lie away from the array's Bragg planes, on HSE06's surface for the nearest of 0.5, 1, 2 or 3 carriers in the cell. An ordered array also slows an orbital just by mixing in the host's states that it folds nearby, as a random alloy wouldn't. So the slope is divided by that which the same mixture of up to 14 of the nearest would have in the rigid bands. The Fermi level and the edges keep the array's repulsion between those states, except among nearly level ones, whose mean is taken. The optical mass is ne²/ε₀ωp², with ωp unscreened, so a measured plasma edge lies lower by about √ε∞. It has no enhancement by phonons. None of these functionals has the carriers' dynamical screening, which narrows a real doped crystal's gap, and only the hybrid has part of their exchange. The absorption edge is the lowest vertical transition that the carriers don't block, whether or not it's allowed, with no excitons or band tails. The band that holds no carriers is taken to shift as its edge does. The array folds host states near the valence edge onto each other, and the dopant's self-consistent potential mixes them. The scattering potential is the root-mean-square matrix element between those that first become nearly level, about 0.27 eV from the edge and 0.55 Å⁻¹ apart, times the cell's volume. Where a second band is nearly level at the same wavevector, the mean includes the element with it too, which may be zero by symmetry. In the Born approximation the rate of scattering between them goes as its square. It isn't a mobility, and says nothing of scattering between other states. It's left out where the dopant mixes them strongly with further levels. Levels are from the doped cell's valence edge, and their ranges are over the k-points that were run. The dopant's own are the states with over a quarter of their weight on it, within the energies that were looked at.", "known_error": "The masses missed our check against measured plasma energies: for 10 pairs of host and dopant, HSE06's median error was 32%, and the meta-GGAs' 19 to 34%. In HSE06, Mo in In₂O₃ got no mass, and counts as a miss. P in Ge was within 1%, Sn in In₂O₃ about 10% too light, C in GaAs 45% too heavy, and Nb in SrTiO₃ 65% too light. Two labs' masses for Al in ZnO themselves differ by a factor of 1.8. The rise of the absorption edge, or of the Fermi level over the valence edge, missed our check: for 10 donors in oxides and GaN, HSE06's was always above the measured one, by a median of 0.24 eV, or 82%, and the meta-GGAs' by 0.23 to 0.29 eV. It had the right order in 39 of the 41 pairs of one lab's samples that differ by over 0.05 eV. The gap's narrowing by carriers missed our check: for Si in β-Ga₂O₃ and Zn in GaAs, HSE06 gave only about 12% of that inferred from measurements, and the meta-GGAs about 5%. Which of a dopant's carriers are bound, and its own levels, weren't checked against measurements, and one dopant in a cell can't be a mixture of charge states. Mo on 6.25% of In₂O₃'s In sites has no free electrons here in HSE06, though measured Mo-doped films have 2 to 5×10²⁰ cm⁻³. In our tests on F in ZnO and Al in Si, a cutoff of 620 eV with finer grids moved the meta-GGAs' change of gap, Fermi level and mass by at most 1%. For Al in 54 atoms of Si, a finer k-mesh moved HSE06's by 3%, 1% and under 1%. The array's shape matters. For 147 dopants in two shapes of cell, scaled to one concentration, r²SCAN's change of gap differed by a median of 0.012 eV (28% of it), and for one in ten by over 0.04 eV, or more than its own size. Between two shapes of cell, for 120 donors and acceptors in r²SCAN, the dopant's effect on the Fermi level differed by a median of 0.006 eV (2% of its depth), and for one in ten by over 0.04 eV (9%). Its effect on the mass differed by under 4% of the mass for nine in ten. ", "r²SCAN, a meta-GGA": {"k_mesh": "6×6×6, shifted off Γ", "spin": "It was started with a moment, and the array's moments are all parallel. An edge's level is the two spins' mean.", "outcome": "Each dopant gives 1 free hole to the host's valence band, or 6.9×10²⁰ cm⁻³.", "moment_bohr_magnetons": {"cell": 4.01, "in_the_dopant's_sphere": 4.06, "in_its_neighbours'": -0.18}, "gap_change_eV": -0.017, "conduction_edge": {"shift_eV": 0.067, "weight_kept_percent": 92, "on_the_dopant_percent": 0.2, "minority_spin_over_majority_eV": 0.006}, "valence_edge": {"shift_eV": 0.084, "weight_kept_percent": 80, "on_the_dopant_percent": 8.2, "split_in_the_majority_spin_between": [{"shift_eV": -0.528, "weight_percent": 18}, {"shift_eV": 0.242, "weight_percent": 80}], "minority_spin_over_majority_eV": -0.316}, "next_valleys": [{"band": "conduction", "at": "L", "from_the_edge_when_undoped_eV": 0.409, "change_eV": -0.002}], "free_holes": {"with_the_dopant": {"fermi_level_below_the_valence_edge_eV": 0.13, "fermi_level_below_the_conduction_edge_eV": 1.039, "absorption_edge's_rise_eV": 0.144, "optical_mass_in_electron_masses": 0.45, "unscreened_plasma_energy_eV": 1.45}, "undoped_in_a_uniform_background": {"gap_change_eV": 0.006, "fermi_level_below_the_valence_edge_eV": 0.224, "absorption_edge's_rise_eV": 0.414, "optical_mass_in_electron_masses": 0.404, "unscreened_plasma_energy_eV": 1.53}, "undoped_with_rigid_bands": {"fermi_level_below_the_valence_edge_eV": 0.225, "absorption_edge's_rise_eV": 0.409, "optical_mass_in_electron_masses": 0.402, "unscreened_plasma_energy_eV": 1.53, "states_at_the_fermi_level_per_eV_cm3": 4.7e+21}, "rigid_bands'_change_with_spin_orbit_coupling": {"fermi_level's_depth_eV": 0.097, "optical_mass_percent": 24}}, "band_at_the_fermi_surface": {"slope_over_the_undoped_band's": 0.94, "at_each_pair_of_k_points": [0.95, 0.94, 0.93, 0.93], "with_only_the_seven_nearest_put_down_to_the_array": 0.89, "with_the_array's_own_slowing": 0.83, "weight_kept_percent": 79, "on_the_dopant_percent": 9.3, "mostly_in_its_shell": "d", "on_the_replaced_atom_when_undoped_percent": 0.9}, "scattering_potential_for_holes_eV_ang3": 110.0, "dopant's_own_levels": [{"shell": "d", "lies": "in the conduction band", "spin": "minority", "mean_eV": 1.89, "range_eV": [1.55, 2.66], "filled_percent": 0, "on_the_dopant_percent": 52}], "energies_looked_at_eV": [-1.1, 2.6], "notes": ["The dopant's effect on the Fermi level's depth is uncertain, as another method's note shows.", "The mass with the dopant is rough, and may change much with the cell, since the band keeps only 64% of its weight at the sampled k-points."]}, "TASK, a meta-GGA made for band gaps": {"k_mesh": "6×6×6, shifted off Γ", "spin": "It was started with a moment, and the array's moments are all parallel. An edge's level is the two spins' mean.", "outcome": "Each dopant gives 1 free hole to the host's valence band, or 6.9×10²⁰ cm⁻³.", "moment_bohr_magnetons": {"cell": 4.05, "in_the_dopant's_sphere": 4.27, "in_its_neighbours'": -0.26}, "gap_change_eV": -0.027, "conduction_edge": {"shift_eV": 0.06, "weight_kept_percent": 90, "on_the_dopant_percent": 0.1, "minority_spin_over_majority_eV": 0.007}, "valence_edge": {"shift_eV": 0.087, "weight_kept_percent": 85, "on_the_dopant_percent": 6.3, "split_in_the_majority_spin_between": [{"shift_eV": -0.622, "weight_percent": 14}, {"shift_eV": 0.23, "weight_percent": 84}], "minority_spin_over_majority_eV": -0.285}, "next_valleys": [{"band": "conduction", "at": "L", "from_the_edge_when_undoped_eV": 0.337, "change_eV": 0.006}], "free_holes": {"with_the_dopant": {"fermi_level_below_the_valence_edge_eV": 0.167, "fermi_level_below_the_conduction_edge_eV": 1.69, "absorption_edge's_rise_eV": 0.162, "optical_mass_in_electron_masses": 0.432, "unscreened_plasma_energy_eV": 1.48}, "undoped_in_a_uniform_background": {"gap_change_eV": 0.009, "fermi_level_below_the_valence_edge_eV": 0.235, "absorption_edge's_rise_eV": 0.418, "optical_mass_in_electron_masses": 0.396, "unscreened_plasma_energy_eV": 1.55}, "undoped_with_rigid_bands": {"fermi_level_below_the_valence_edge_eV": 0.236, "absorption_edge's_rise_eV": 0.41, "optical_mass_in_electron_masses": 0.394, "unscreened_plasma_energy_eV": 1.55, "states_at_the_fermi_level_per_eV_cm3": 4.6e+21}}, "band_at_the_fermi_surface": {"slope_over_the_undoped_band's": 0.94, "at_each_pair_of_k_points": [0.95, 0.95, 0.94, 0.94], "with_only_the_seven_nearest_put_down_to_the_array": 0.91, "with_the_array's_own_slowing": 0.86, "weight_kept_percent": 84, "on_the_dopant_percent": 7.4, "mostly_in_its_shell": "d", "on_the_replaced_atom_when_undoped_percent": 0.8}, "scattering_potential_for_holes_eV_ang3": 97.0, "dopant's_own_levels": [{"shell": "d", "lies": "in the conduction band", "spin": "minority", "mean_eV": 2.61, "range_eV": [2.22, 3.25], "filled_percent": 0, "on_the_dopant_percent": 43}], "energies_looked_at_eV": [-1.2, 3.2], "notes": ["The dopant's effect on the Fermi level's depth is uncertain, as another method's note shows."]}, "LAK, a meta-GGA made for gaps and bonding": {"k_mesh": "6×6×6, shifted off Γ", "spin": "It was started with a moment, and the array's moments are all parallel. An edge's level is the two spins' mean.", "outcome": "Each dopant gives 1 free hole to the host's valence band, or 6.9×10²⁰ cm⁻³.", "moment_bohr_magnetons": {"cell": 4.0, "in_the_dopant's_sphere": 4.08, "in_its_neighbours'": -0.21}, "gap_change_eV": -0.04, "conduction_edge": {"shift_eV": 0.056, "weight_kept_percent": 91, "on_the_dopant_percent": 0.1, "minority_spin_over_majority_eV": 0.001}, "valence_edge": {"shift_eV": 0.095, "weight_kept_percent": 78, "on_the_dopant_percent": 8.4, "split_in_the_majority_spin_between": [{"shift_eV": -0.509, "weight_percent": 20}, {"shift_eV": 0.26, "weight_percent": 78}], "minority_spin_over_majority_eV": -0.328}, "next_valleys": [{"band": "conduction", "at": "L", "from_the_edge_when_undoped_eV": 0.269, "change_eV": 0.003}], "free_holes": {"with_the_dopant": {"fermi_level_below_the_valence_edge_eV": 0.113, "fermi_level_below_the_conduction_edge_eV": 1.487, "absorption_edge's_rise_eV": 0.125, "optical_mass_in_electron_masses": 0.47, "unscreened_plasma_energy_eV": 1.42}, "undoped_in_a_uniform_background": {"gap_change_eV": 0.0, "fermi_level_below_the_valence_edge_eV": 0.221, "absorption_edge's_rise_eV": 0.393, "optical_mass_in_electron_masses": 0.421, "unscreened_plasma_energy_eV": 1.5}, "undoped_with_rigid_bands": {"fermi_level_below_the_valence_edge_eV": 0.222, "absorption_edge's_rise_eV": 0.393, "optical_mass_in_electron_masses": 0.419, "unscreened_plasma_energy_eV": 1.5, "states_at_the_fermi_level_per_eV_cm3": 4.9e+21}}, "band_at_the_fermi_surface": {"slope_over_the_undoped_band's": 0.94, "at_each_pair_of_k_points": [0.95, 0.94, 0.93, 0.93], "with_only_the_seven_nearest_put_down_to_the_array": 0.88, "with_the_array's_own_slowing": 0.83, "weight_kept_percent": 79, "on_the_dopant_percent": 9.6, "mostly_in_its_shell": "d", "on_the_replaced_atom_when_undoped_percent": 0.9}, "scattering_potential_for_holes_eV_ang3": 110.0, "dopant's_own_levels": [{"shell": "d", "lies": "in the conduction band", "spin": "minority", "mean_eV": 2.15, "range_eV": [1.83, 2.92], "filled_percent": 0, "on_the_dopant_percent": 52}], "energies_looked_at_eV": [-1.1, 2.8], "notes": ["The dopant's effect on the Fermi level's depth is uncertain. Against the uniform background it's -0.11 eV by the sampled k-points, but -0.14 eV by the two cells' own k-meshes, of a depth of 0.11 eV.", "The mass with the dopant is rough, and may change much with the cell, since the band keeps only 62% of its weight at the sampled k-points."]}, "no_result": {"HSE06": "It wasn't run in this cell."}, "agreement": "The methods agree on the number of free carriers. At the undoped lattice the gap narrows in r²SCAN, TASK and LAK. Against the rigid bands', the optical mass rises in r²SCAN, TASK and LAK."}, "run_times": ["PBEsol relaxation of a doped cell in VASP, 6 runs (64 atoms): 312 to 673 s each on 16 vCPUs (AMD EPYC, Intel Xeon).", "PBEsol relaxation of a doped cell in VASP, 8 runs (32 to 64 atoms): 125 to 436 s each on 8 vCPUs (AMD EPYC, Intel Xeon).", "r²SCAN relaxation of a doped cell in VASP, 5 runs (32 to 64 atoms): 1,331 to 6,971 s each on 32 vCPUs (AMD EPYC).", "r²SCAN relaxation of a doped cell in VASP, 3 runs (32 atoms): 778 to 2,337 s each on 16 vCPUs (AMD EPYC, Intel Xeon).", "r²SCAN relaxation of a doped cell in VASP (32 atoms): 757 s on 8 vCPUs (AMD EPYC).", "r²SCAN stress of the doped cell in VASP (64 atoms): 3,073 s on 32 vCPUs (AMD EPYC).", "r²SCAN stress of the undoped cell in VASP (64 atoms): 769 s on 32 vCPUs (AMD EPYC).", "r²SCAN bands of the doped cell in VASP (64 atoms): 2,151 s on 32 vCPUs (AMD EPYC).", "r²SCAN bands of the undoped cell in VASP (64 atoms): 922 s on 32 vCPUs (AMD EPYC).", "r²SCAN bands of the undoped cell with carriers in a uniform background in VASP (64 atoms): 942 s on 32 vCPUs (AMD EPYC).", "TASK bands of the doped cell in VASP (64 atoms): 4,373 s on 32 vCPUs (Intel Xeon).", "TASK bands of the undoped cell in VASP (64 atoms): 847 s on 32 vCPUs (AMD EPYC).", "TASK bands of the undoped cell with carriers in a uniform background in VASP (64 atoms): 1,055 s on 32 vCPUs (AMD EPYC).", "LAK bands of the doped cell in VASP (64 atoms): 1,810 s on 32 vCPUs (AMD EPYC).", "LAK bands of the undoped cell in VASP (64 atoms): 983 s on 32 vCPUs (AMD EPYC).", "LAK bands of the undoped cell with carriers in a uniform background in VASP (64 atoms): 703 s on 32 vCPUs (Intel Xeon)."]}